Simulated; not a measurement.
{"material": "amorphous Fe₇₉B₁₃P₈", "nominal_atomic_percent": {"B": 13.0, "Fe": 79.0, "P": 8.0}, "how_its_cells_were_made": "The learned potential PET-OMat-S 1.0 cooled 4 melts of about 100 atoms (starting temperature 2200 to 2700 K) at 60 to 73 K/ps, with its pressure corrected to DFT's, to 45% of their starting temperature, and then to 300 K in a few ps. VASP, in r²SCAN at one k-point, with collinear spin from a ferromagnetic start, then relaxed each glass's atoms and volume at 0 K. So fast a quench leaves more disorder than a real glass has, and the composition may really crystallise or unmix.", "cell": "Number 4 of 4. One cell's values scatter about the glass's.", "atoms_in_the_cell": {"B": 14, "Fe": 81, "P": 8}, "structure": {"method": "A learned potential's quench, relaxed in r²SCAN by VASP.", "cubic_cell_side_angstrom": 10.4, "positions_angstrom": {"B": [[1.52, 4.84, 8.74], [2.4, 8.04, 6.88], [6.99, 9.49, 7.17], [2.01, 9.49, 10.15], [6.33, 2.56, 4.54], [9.17, 4.09, 7.22], [0.25, 0.22, 5.59], [10.1, 6.49, 4.14], [9.94, 8.17, 8.74], [4.15, 5.53, 5.71], [5.35, 2.86, 8.7], [1.12, 3.02, 8.8], [1.02, 3.75, 4.6], [6.53, 5.47, 3.01]], "Fe": [[3.99, 2.65, 0.03], [3.75, 0.94, 6.07], [0.92, 5.89, 0.11], [0.79, 7.07, 5.92], [9.76, 8.67, 4.73], [7.71, 5.45, 6.6], [3.44, 7.48, 5.11], [9.19, 9.12, 0.49], [10.34, 2.29, 0.18], [9.21, 6.86, 10.06], [1.82, 3.73, 0.47], [8.53, 1.02, 9.75], [7.19, 8.93, 5.17], [8.82, 0.49, 4.33], [8.85, 0.18, 6.79], [6.52, 7.53, 7.88], [8.84, 0.85, 1.91], [7.73, 9.02, 2.75], [5.31, 9.27, 1.61], [8.0, 3.02, 1.06], [9.26, 7.05, 2.21], [0.27, 10.19, 9.11], [7.46, 3.23, 8.56], [1.4, 1.21, 7.21], [8.62, 7.76, 6.86], [0.43, 9.05, 7.1], [5.49, 9.43, 9.17], [3.2, 3.38, 8.22], [6.98, 7.81, 0.38], [0.09, 2.68, 2.82], [7.47, 5.51, 1.04], [7.63, 5.55, 8.96], [0.9, 8.08, 0.8], [2.59, 9.31, 2.07], [3.56, 7.98, 0.04], [8.14, 2.69, 3.67], [3.33, 5.55, 9.66], [10.17, 6.04, 7.81], [2.0, 5.56, 4.69], [6.44, 0.72, 5.57], [4.09, 7.41, 8.0], [3.29, 3.69, 5.67], [5.19, 4.93, 7.62], [4.91, 9.28, 6.66], [1.86, 1.92, 4.86], [5.97, 3.56, 2.41], [8.19, 9.23, 8.8], [5.39, 2.74, 6.59], [4.46, 2.17, 4.02], [4.38, 5.43, 3.6], [2.84, 9.66, 8.2], [6.11, 7.4, 3.38], [5.72, 6.89, 5.76], [2.57, 3.76, 3.11], [6.56, 0.86, 3.03], [3.73, 0.09, 0.24], [6.75, 1.03, 7.95], [2.58, 5.8, 7.14], [0.73, 0.25, 1.08], [9.86, 4.25, 9.26], [10.04, 2.29, 5.49], [7.81, 2.8, 6.13], [0.74, 0.32, 3.59], [9.7, 4.74, 5.19], [5.78, 4.23, 10.19], [2.41, 1.68, 2.0], [6.21, 1.69, 0.0], [2.09, 9.55, 5.43], [5.18, 6.27, 1.39], [2.53, 6.27, 1.84], [4.89, 9.49, 4.19], [4.32, 1.1, 8.44], [8.56, 4.89, 3.1], [9.68, 2.15, 7.99], [0.64, 5.19, 2.78], [1.28, 7.7, 3.44], [1.57, 7.53, 8.79], [0.95, 3.94, 6.84], [6.12, 4.57, 4.93], [2.05, 1.38, 9.62], [8.04, 6.71, 4.51]], "P": [[10.04, 9.2, 2.52], [3.97, 7.72, 2.8], [5.51, 6.45, 9.58], [3.05, 0.37, 3.79], [4.72, 1.33, 1.83], [9.73, 4.54, 1.13], [7.19, 10.08, 0.64], [3.9, 4.46, 1.37]]}}, "density": {"method": "The volume that VASP's r²SCAN gave after the learned potential's quench.", "known_error": "Against 31 measured amorphous metals it was 3% high on average, and its root-mean-square error in a change was 9%.", "g_per_cm3": 7.27}}